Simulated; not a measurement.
{"formula": "Ba4O3", "space_group": "R-3m", "property": "electric field gradients and quadrupole couplings", "method": {"name": "r²SCAN+rVV10", "program": "dft", "known_error": "In our tests on 74 crystals, 83 quadrupole couplings of various elements lay typically 10% from the measured ones, and within 25% four times in five, though small ones can be far off."}, "notes": ["The gradients are for atoms at rest. Vzz is the tensor's principal value of largest size. A coupling is the size of eQVzz/h, for the isotope's tabulated quadrupole moment Q (Stone, IAEA, INDC(NDS)-0833, 2021). A site's number counts its element's sites in the structure's order."], "caution": "Some of these results are doubtful; see the notes after them.", "structure": {"cell": {"a": 3.923, "c": 40.604}, "sites": [["Ba", "6c", 0, 0, 0.1139], ["Ba", "6c", 0, 0, 0.3712], ["O", "3a", 0, 0, 0], ["O", "6c", 0, 0, 0.252]], "relaxed_in": "r²SCAN+rVV10", "starting_structure": "a calculated one from the Alexandria database"}, "values": {"sites": {"Ba1": {"Vzz_1e21_V_per_m2": -8.06, "asymmetry": 0.0, "isotope": "137Ba", "quadrupole_coupling_size_MHz": 46.0, "highest_NQR_line_MHz": 23.0}, "Ba2": {"Vzz_1e21_V_per_m2": -0.32, "asymmetry": 0.0, "isotope": "137Ba", "quadrupole_coupling_size_MHz": 1.83, "highest_NQR_line_MHz": 0.915}, "O1": {"Vzz_1e21_V_per_m2": 0.34, "asymmetry": 0.0, "Vzz_axis": "along c", "isotope": "17O", "quadrupole_coupling_size_MHz": 0.211, "highest_NQR_line_MHz": 0.063}, "O2": {"Vzz_1e21_V_per_m2": 0.4, "asymmetry": 0.0, "Vzz_axis": "along c", "isotope": "17O", "quadrupole_coupling_size_MHz": 0.249, "highest_NQR_line_MHz": 0.075}}}, "ground_state": {"method": "r²SCAN+rVV10", "program": "dft", "energy_above_hull_meV_per_atom": 44, "magnetic_order": "none"}, "notes_on_the_results": {"notes": ["By Löwdin's projections, O1's p orbital along the axis of Vzz holds 1.65 electrons, and the two across it 1.66 each on average; O2's p orbital along the axis of Vzz holds 1.65 electrons, and the two across it 1.66 each on average. These counts move charge from anions to cations, so they compare only between sites with like neighbours, and to about 0.03 electron. In our tests an imbalance of under 0.2 electron followed the gradient poorly.", "At Ba1 and Ba2, a coarser mesh of k-points may change the gradient by up to a quarter, or by 0.04 × 10²¹ V/m² where it is small."]}, "run_times": {"this_property": ["r²SCAN+rVV10 single point with electric field gradients, 2 runs (7 atoms): 7 s (1,024 k-points) and 18 s (2,312 k-points) on 16 vCPUs (AMD EPYC).", "r²SCAN+rVV10 single point (7 atoms, 675 k-points): 18 s on 4 vCPUs (AMD EPYC).", "Together these used 7.9 vCPU-minutes."]}}